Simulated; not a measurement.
{"formula": "Mg", "space_group": "R-3m", "property": "electric field gradients and quadrupole couplings", "method": {"name": "r²SCAN", "program": "dft", "known_error": "In our tests on 74 crystals, 83 quadrupole couplings of various elements lay typically 10% from the measured ones, and within 25% four times in five, though small ones can be far off."}, "notes": ["The gradients are for atoms at rest. Vzz is the tensor's principal value of largest size. A coupling is the size of eQVzz/h, for the isotope's tabulated quadrupole moment Q (Stone, IAEA, INDC(NDS)-0833, 2021). A site's number counts its element's sites in the structure's order."], "caution": "Some of these results are doubtful; see the notes after them.", "structure": {"cell": {"a": 3.179, "c": 23.267}, "sites": [["Mg", "3a", 0, 0, 0], ["Mg", "6c", 0, 0, 0.222]], "relaxed_in": "r²SCAN", "starting_structure": "a calculated one from the Alexandria database"}, "values": {"sites": {"Mg1": {"Vzz_1e21_V_per_m2": 0.04}, "Mg2": {"Vzz_1e21_V_per_m2": 0.04}}}, "ground_state": {"method": "r²SCAN", "program": "dft", "energy_above_hull_meV_per_atom": 6, "magnetic_order": "none"}, "notes_on_the_results": {"notes": ["At Mg1, a coarser mesh of k-points changes the gradient by 20%.", "At Mg2, a coarser mesh of k-points changes the gradient by 13%.", "At Mg1 the asymmetry comes out as 0.27, with Vzz at 25° to its shortest bond (to Mg), and 25Mg's coupling and highest NQR line as 0.172 and 0.051 MHz. Only Vzz is given as a value, and it shows only that the gradient is near zero, since in a metal so small a one may be mostly the k-mesh's noise.", "At Mg2 the asymmetry comes out as 0.16, with Vzz at 33° to its shortest bond (to Mg), and 25Mg's coupling and highest NQR line as 0.19 and 0.057 MHz. Only Vzz is given as a value, and it shows only that the gradient is near zero, since in a metal so small a one may be mostly the k-mesh's noise.", "The remaining notes are on the crystal's structure and ground state.", "The crystal's relaxation began in space group C2/m with 3 atoms in the primitive cell, and ended within 0.03 Å of the higher symmetry of space group R-3m.", "The crystal lies 6 meV per atom above another structure of this formula, a measured one (COD 9012001) in space group P6_3/mmc."]}, "run_times": {"this_property": ["r²SCAN single point with electric field gradients, 2 runs (3 atoms): 7 s (6,084 k-points) and 13 s (15,552 k-points) on 16 vCPUs."]}}